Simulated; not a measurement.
{"case": "Se in place of Ge or Si at the interface of Ge on Si₀.₂₅Ge₀.₇₅(001)", "method": "The results below are calculated by density functional theory, and not measured. Each follows the name of its functional. The learned potential PET-MAD relaxed 233 starting structures. From its lowest and displacements of the best, r²SCAN in our DFT code (PAW, 500 eV, Gaussian smearing of 0.1 eV) relaxed 28 to 0.02 eV/Å on a shifted 3×3 k-mesh, and gave the listed sites' values on 7×7. The cell keeps the clean superlattice's size. HSE06, also in our DFT code, ran on the whole cell at r²SCAN's structures. Its value is its difference from r²SCAN on 2×2, added to r²SCAN's. Taking that on 2×2 with another shift instead moves the energies and shifts that are given by up to 0.04 eV. Band edges are the bulk crystal's in the same functional, placed in the cell by the potential at its atoms. For the lower density, only each region's lowest site, and any undistorted rival of a distorted one, were relaxed again by r²SCAN in a wider cell, with spin where they had it and values on 4×4. The meshes leave a change of under about 0.03 eV between the densities unresolved. A site has spin only where a moment is given. Nothing has spin–orbit coupling.", "check_against_measurements": "Eight partition energies, of B, P and As between Si or Ge and SiGe and of Be and Zn at junctions on GaAs and InP, were compared with values worked out from measured concentrations, after scaling to the measured alloy where that differed. r²SCAN had the preferred side right in all eight and missed them by 0.05 eV (root mean square), and HSE06 by 0.07 eV, against 0.12 eV for guessing no preference. Arsenic was tested only against Ge, and the values on Si are means over two ordered alloys, of which that with 25% Ge gave P no preference. No measurement tested the segregation energies to the interface itself, the shifts, the offsets, any interstitial, any other dopant or host, or any other sort of junction.", "numerical_checks": "In 13 cases at such junctions, r²SCAN single points in VASP came within 0.02 eV of our DFT code's for one segregation energy each and any shift, and a finer k-mesh moved those by up to 0.02 eV. A longer search found no lower site for that energy. In eight more, with Li, Na, Cu, Br, Tl, Pb, Sc and Cd, r²SCAN in VASP came within 0.03 eV.", "limits": "This is one ordered interface at 0 K, with one dopant atom in each cell. It has no steps, dislocations, vacancies, clusters or second phases, which can dominate a real sample, and nothing tests whether so much of the dopant would dissolve.", "interface": "Calculated figures here are r²SCAN's, unless another method is named. The cell is a coherent (001) superlattice of 28 Å of Si₀.₂₅Ge₀.₇₅ and 29 Å of Ge, in the diamond structure, at r²SCAN's lattice constant of Si₀.₂₅Ge₀.₇₅ (a = 5.610 Å). The Ge is compressed by 1.2% in the plane. The Si₀.₂₅Ge₀.₇₅ is an ordered stand-in for the random alloy, in which every atom has one Si and three Ge neighbours. Its planes come in pairs, alternately of pure Ge and half Si, and it ends at both faces in one plane of pure Ge. The atoms and the period were relaxed in r²SCAN from the ideal lattice's sites. No intermixed or stepped interface was tried, and there are no dislocations.", "definitions": "The segregation energy is that of the cell with Se on the lowest site found at the interface, less that with it on the lowest found in one side's interior, both in place of Ge or Si. It is negative where the dopant prefers the interface, which reaches from about 3.7 Å under the boundary to 2.9 Å over it. The boundary is the height at which Si₀.₂₅Ge₀.₇₅, below, meets Ge. The energies in sites count from that lowest site at the interface. Every cell is neutral and has one dopant, so in an interior too the dopants form a sheet. Its carriers can pass to the other side, 1 to 2 nm away, so that reference isn't a bulk crystal's at a set Fermi level. The shift is the rise that the dopant gives to the bands of Ge against those of Si₀.₂₅Ge₀.₇₅, from the electrostatic potential at each side's deep atoms, followed along its slope to the boundary. Only one of the cell's two interfaces is doped. An offset is the edge of Ge less that of Si₀.₂₅Ge₀.₇₅. Se was also tried as an interstitial, with DFT only where the potential put that near the lowest. Sites that replace different atoms are compared at the chemical potentials that the crystals SiGe₃ and Ge set.", "warnings": ["The alloy is one ordered arrangement. In r²SCAN two such alloys on Si departed from a steady trend with Ge by about 0.1 eV in the conduction offset and 0.06 eV in donors' energies, so smaller values needn't have a random alloy's sign.", "Some of these results are doubtful; see the notes after them."], "dopant_density_in_1e14_per_cm2": 1.59, "segregation_energy_eV": {"from the interior of Si₀.₂₅Ge₀.₇₅": {"r2SCAN": -0.06, "HSE06": -0.07}, "from the interior of Ge": {"r2SCAN": -0.11, "HSE06": -0.11}}, "band_offset_shift_eV": {"r2SCAN": null, "HSE06": null}, "lowest_site_at_the_interface": {"relaxed_in": "r2SCAN", "place": "the second atomic layer of Si₀.₂₅Ge₀.₇₅", "sort": "in place of Ge", "height_over_the_boundary_A": -2.1, "neighbours": "1 Si at 2.48 Å and 3 Ge at 2.65 Å", "replaces_atom": 75}, "partition_energy_eV": {"inside Ge less inside Si₀.₂₅Ge₀.₇₅": {"r2SCAN": 0.05, "HSE06": 0.04}}, "band_offsets_eV": {"r2SCAN": {"clean": {"valence": 0.2, "conduction": 0.07}}, "HSE06": {"clean": {"valence": 0.21, "conduction": 0.06}}}, "at_a_lower_density_in_r2SCAN": {"dopant_density_in_1e14_per_cm2": 0.79, "segregation_energy_eV": {"from the interior of Si₀.₂₅Ge₀.₇₅": 0.0, "from the interior of Ge": -0.05}, "band_offset_shift_eV": null, "neighbours_at_the_interface": "1 Si at 2.51 Å and 3 Ge at 2.63 to 2.65 Å"}, "sites": [{"relaxed_in": "r2SCAN", "place": "the interior of Si₀.₂₅Ge₀.₇₅", "sort": "in place of Ge", "height_over_the_boundary_A": -16.1, "neighbours": "1 Si at 2.51 Å and 3 Ge at 2.63 to 2.66 Å", "replaces_atom": 33, "counts_as_the_interface": false, "energy_eV": {"r2SCAN": 0.06, "HSE06": 0.07}}, {"relaxed_in": "r2SCAN", "place": "the interior of Si₀.₂₅Ge₀.₇₅", "sort": "in place of Si", "height_over_the_boundary_A": -14.7, "neighbours": "1 Si at 2.52 Å and 3 Ge at 2.63 to 2.66 Å", "replaces_atom": 37, "counts_as_the_interface": false, "energy_eV": {"r2SCAN": 0.13}}, {"relaxed_in": "r2SCAN", "place": "the sixth atomic layer of Si₀.₂₅Ge₀.₇₅", "sort": "in place of Si", "height_over_the_boundary_A": -7.8, "neighbours": "1 Si at 2.51 Å and 3 Ge at 2.63 to 2.66 Å", "replaces_atom": 57, "counts_as_the_interface": false, "energy_eV": {"r2SCAN": 0.13}}, {"relaxed_in": "r2SCAN", "place": "the third atomic layer of Si₀.₂₅Ge₀.₇₅", "sort": "in place of Ge", "height_over_the_boundary_A": -3.4, "neighbours": "1 Si at 2.50 Å and 3 Ge at 2.64 to 2.65 Å", "replaces_atom": 71, "counts_as_the_interface": true, "energy_eV": {"r2SCAN": 0.01, "HSE06": 0.01}, "band_offset_shift_eV": {"r2SCAN": null, "HSE06": null}}, {"relaxed_in": "r2SCAN", "place": "the second atomic layer of Si₀.₂₅Ge₀.₇₅", "sort": "in place of Ge", "height_over_the_boundary_A": -2.1, "neighbours": "1 Si at 2.48 Å and 3 Ge at 2.65 Å", "replaces_atom": 75, "counts_as_the_interface": true, "energy_eV": {"r2SCAN": 0.0, "HSE06": 0.0}, "band_offset_shift_eV": {"r2SCAN": null, "HSE06": null}}, {"relaxed_in": "r2SCAN", "place": "the first atomic layer of Si₀.₂₅Ge₀.₇₅", "sort": "in place of Ge", "height_over_the_boundary_A": -0.8, "neighbours": "1 Si at 2.50 Å and 3 Ge at 2.64 to 2.65 Å", "replaces_atom": 77, "counts_as_the_interface": true, "energy_eV": {"r2SCAN": 0.09}, "band_offset_shift_eV": {"r2SCAN": null}}, {"relaxed_in": "r2SCAN", "place": "the first atomic layer of Ge", "sort": "in place of Ge", "height_over_the_boundary_A": 0.7, "neighbours": "4 Ge at 2.61 to 2.63 Å", "replaces_atom": 81, "counts_as_the_interface": true, "energy_eV": {"r2SCAN": 0.09}, "band_offset_shift_eV": {"r2SCAN": null}}, {"relaxed_in": "r2SCAN", "place": "the interior of Ge", "sort": "in place of Ge", "height_over_the_boundary_A": 13.6, "neighbours": "4 Ge at 2.62 Å", "replaces_atom": 117, "counts_as_the_interface": false, "energy_eV": {"r2SCAN": 0.11, "HSE06": 0.11}}], "change_in_an_electrons_potential_energy": {"about": "In r²SCAN, with the dopant on that lowest site: the median over the other atoms in slices of 4 Å, against the deep atoms of Si₀.₂₅Ge₀.₇₅.", "height_over_the_boundary_A": [-26, -22, -18, -14, -11, -6, -2, 2, 6, 10, 14, 18, 22, 26], "eV": [0.02, 0.02, 0.02, 0.01, -0.02, -0.09, -0.14, -0.11, -0.05, -0.02, -0.01, 0.0, 0.01, 0.02]}, "why_null": ["For r²SCAN's shift, HSE06's shift, the lower density's shift and a shift in sites: the doped cell has a partly filled band or bent bands, so that the shift depends on where it's read."], "structures": {"about": "Cartesian positions in Å, both relaxed in r²SCAN. The doped one has the lowest site at the interface, and began from PET-MAD's relaxed structure. Atoms count from 1.", "cell": [[7.9337, 0.0, 0.0], [0.0, 7.9337, 0.0], [0.0, 0.0, 56.6369]], "boundary_z": 28.04, "clean": ["Ge 3.970 2.015 0.713", "Ge 0.004 5.982 0.713", "Ge 3.971 5.920 0.713", "Ge 0.004 1.953 0.713", "Si 0.030 0.001 2.122", "Si 3.997 3.967 2.122", "Ge 3.938 0.001 2.108", "Ge -0.028 3.967 2.108", "Si 1.968 0.000 3.495", "Si 5.935 3.967 3.495", "Ge 5.970 0.001 3.479", "Ge 2.004 3.967 3.479", "Ge 1.986 1.965 4.889", "Ge 5.952 5.932 4.889", "Ge 1.985 5.969 4.889", "Ge 5.952 2.003 4.889", "Ge 3.969 2.007 6.322", "Ge 0.002 5.974 6.322", "Ge 3.969 5.927 6.322", "Ge 0.002 1.960 6.322", "Si 0.023 0.000 7.724", "Si 3.990 3.967 7.724", "Ge 3.944 0.000 7.723", "Ge -0.023 3.967 7.723", "Si 1.964 0.000 9.097", "Si 5.931 3.967 9.097", "Ge 5.973 0.000 9.094", "Ge 2.006 3.967 9.094", "Ge 1.984 1.962 10.497", "Ge 5.951 5.929 10.497", "Ge 1.984 5.972 10.497", "Ge 5.950 2.005 10.497", "Ge 3.967 2.005 11.931", "Ge 0.001 5.972 11.931", "Ge 3.967 5.928 11.930", "Ge 0.000 1.961 11.930", "Si 0.020 0.000 13.332", "Si 3.988 3.967 13.331", "Ge 3.945 0.000 13.333", "Ge -0.022 3.967 13.333", "Si 1.962 0.000 14.704", "Si 5.929 3.967 14.705", "Ge 5.972 -0.001 14.704", "Ge 2.006 3.966 14.704", "Ge 1.983 1.961 16.106", "Ge 5.949 5.928 16.106", "Ge 1.982 5.972 16.105", "Ge 5.949 2.005 16.106", "Ge 3.966 2.004 17.539", "Ge -0.001 5.971 17.539", "Ge 3.966 5.928 17.539", "Ge -0.001 1.961 17.539", "Si 0.019 0.000 18.939", "Si 3.986 3.966 18.939", "Ge 3.944 -0.001 18.942", "Ge -0.023 3.966 18.942", "Si 1.960 -0.001 20.312", "Si 5.927 3.966 20.312", "Ge 5.972 -0.001 20.313", "Ge 2.005 3.966 20.313", "Ge 1.981 1.960 21.714", "Ge 5.948 5.926 21.714", "Ge 1.981 5.973 21.714", "Ge 5.948 2.006 21.714", "Ge 3.964 2.002 23.147", "Ge -0.003 5.969 23.147", "Ge 3.964 5.931 23.147", "Ge -0.003 1.964 23.147", "Si 0.015 0.000 24.541", "Si 3.982 3.966 24.541", "Ge 3.946 -0.001 24.557", "Ge -0.021 3.966 24.557", "Si 1.952 -0.001 25.914", "Si 5.919 3.966 25.914", "Ge 5.978 -0.001 25.928", "Ge 2.011 3.966 25.929", "Ge 1.978 1.952 27.324", "Ge 5.945 5.919 27.324", "Ge 1.978 5.980 27.323", "Ge 5.945 2.013 27.323", "Ge 3.962 1.975 28.755", "Ge -0.005 5.942 28.755", "Ge 3.962 5.959 28.755", "Ge -0.005 1.992 28.755", "Ge -0.013 0.000 30.176", "Ge 3.954 3.967 30.176", "Ge 3.972 0.000 30.192", "Ge 0.005 3.967 30.192", "Ge 1.976 0.000 31.605", "Ge 5.943 3.967 31.606", "Ge 5.951 0.000 31.622", "Ge 1.984 3.967 31.621", "Ge 1.980 1.980 33.043", "Ge 5.947 5.946 33.044", "Ge 1.980 5.954 33.043", "Ge 5.947 1.987 33.043", "Ge 3.964 1.982 34.473", "Ge -0.003 5.949 34.473", "Ge 3.964 5.952 34.473", "Ge -0.003 1.985 34.473", "Ge -0.004 0.001 35.902", "Ge 3.963 3.967 35.901", "Ge 3.966 0.000 35.904", "Ge -0.001 3.967 35.904", "Ge 1.981 0.000 37.332", "Ge 5.948 3.967 37.331", "Ge 5.949 0.000 37.334", "Ge 1.982 3.967 37.334", "Ge 1.982 1.983 38.762", "Ge 5.948 5.950 38.762", "Ge 1.981 5.951 38.762", "Ge 5.948 1.984 38.762", "Ge 3.965 1.984 40.192", "Ge -0.002 5.950 40.192", "Ge 3.965 5.951 40.192", "Ge -0.002 1.984 40.192", "Ge -0.001 0.000 41.621", "Ge 3.966 3.967 41.622", "Ge 3.966 0.000 41.622", "Ge -0.001 3.967 41.622", "Ge 1.983 0.001 43.051", "Ge 5.950 3.967 43.052", "Ge 5.950 0.001 43.051", "Ge 1.983 3.968 43.051", "Ge 1.983 1.985 44.481", "Ge 5.950 5.951 44.481", "Ge 1.983 5.951 44.481", "Ge 5.950 1.984 44.481", "Ge 3.966 1.984 45.911", "Ge 0.000 5.951 45.911", "Ge 3.966 5.950 45.911", "Ge 0.000 1.983 45.911", "Ge 0.001 0.000 47.342", "Ge 3.968 3.967 47.342", "Ge 3.966 0.001 47.340", "Ge 0.000 3.967 47.340", "Ge 1.985 0.001 48.772", "Ge 5.952 3.968 48.772", "Ge 5.949 0.001 48.769", "Ge 1.983 3.968 48.769", "Ge 1.984 1.986 50.200", "Ge 5.951 5.953 50.200", "Ge 1.985 5.950 50.200", "Ge 5.951 1.983 50.200", "Ge 3.968 1.988 51.630", "Ge 0.001 5.955 51.630", "Ge 3.968 5.947 51.630", "Ge 0.001 1.980 51.630", "Ge 0.006 0.001 53.068", "Ge 3.972 3.967 53.068", "Ge 3.965 0.000 53.051", "Ge -0.002 3.968 53.052", "Ge 1.995 0.001 54.497", "Ge 5.961 3.967 54.498", "Ge 5.944 0.001 54.481", "Ge 1.976 3.968 54.481", "Ge 1.987 1.993 55.918", "Ge 5.954 5.960 55.918", "Ge 1.987 5.942 55.918", "Ge 5.954 1.975 55.918"], "doped": ["Ge 3.993 2.008 0.700", "Ge 0.026 5.975 0.700", "Ge 3.993 5.914 0.700", "Ge 0.026 1.947 0.700", "Si 0.053 -0.006 2.107", "Si 4.020 3.961 2.107", "Ge 3.961 -0.006 2.093", "Ge -0.006 3.961 2.093", "Si 1.990 -0.006 3.478", "Si 5.957 3.961 3.478", "Ge 5.993 -0.006 3.462", "Ge 2.026 3.961 3.463", "Ge 2.008 1.959 4.870", "Ge 5.974 5.926 4.870", "Ge 2.008 5.963 4.870", "Ge 5.974 1.996 4.870", "Ge 3.991 2.001 6.301", "Ge 0.024 5.968 6.301", "Ge 3.991 5.921 6.301", "Ge 0.024 1.954 6.301", "Si 0.045 -0.006 7.702", "Si 4.013 3.961 7.701", "Ge 3.967 -0.006 7.700", "Ge -0.001 3.961 7.700", "Si 1.987 -0.006 9.072", "Si 5.953 3.961 9.073", "Ge 5.995 -0.006 9.070", "Ge 2.028 3.961 9.067", "Ge 2.006 1.957 10.469", "Ge 5.973 5.922 10.472", "Ge 2.006 5.965 10.469", "Ge 5.973 1.999 10.472", "Ge 3.988 2.000 11.901", "Ge 0.025 5.966 11.902", "Ge 3.988 5.921 11.902", "Ge 0.025 1.955 11.902", "Si 0.046 -0.006 13.300", "Si 4.009 3.961 13.303", "Ge 3.964 -0.006 13.300", "Ge 0.002 3.960 13.303", "Si 1.985 -0.007 14.676", "Si 5.952 3.960 14.671", "Ge 5.994 -0.006 14.661", "Ge 2.028 3.960 14.675", "Ge 2.006 1.955 16.077", "Ge 5.972 5.926 16.064", "Ge 2.006 5.965 16.077", "Ge 5.972 1.994 16.064", "Ge 3.996 1.997 17.503", "Ge 0.015 5.968 17.501", "Ge 3.996 5.923 17.503", "Ge 0.015 1.952 17.502", "Si 0.040 -0.007 18.906", "Si 4.021 3.960 18.897", "Ge 3.969 -0.007 18.908", "Ge -0.014 3.960 18.897", "Si 1.983 -0.008 20.274", "Si 5.950 3.959 20.289", "Ge 5.995 -0.008 20.282", "Ge 2.027 3.960 20.233", "Ge 2.003 1.967 21.650", "Ge 5.972 5.925 21.692", "Ge 2.003 5.951 21.652", "Ge 5.973 1.993 21.692", "Ge 3.970 2.006 23.102", "Ge 0.039 5.956 23.107", "Ge 3.970 5.914 23.103", "Ge 0.041 1.963 23.107", "Si 0.172 -0.007 24.457", "Si 3.987 3.960 24.508", "Ge 3.831 -0.007 24.463", "Ge 0.017 3.960 24.520", "Si 1.968 -0.007 25.931", "Si 5.941 3.958 25.847", "Se 6.070 -0.014 25.877", "Ge 2.033 3.959 25.912", "Ge 2.003 1.956 27.318", "Ge 5.976 5.743 27.391", "Ge 2.003 5.962 27.318", "Ge 5.976 2.165 27.385", "Ge 3.978 1.982 28.759", "Ge 0.037 5.913 28.769", "Ge 3.976 5.934 28.761", "Ge 0.036 2.002 28.767", "Ge 0.006 -0.009 30.167", "Ge 3.964 3.957 30.202", "Ge 4.005 -0.009 30.181", "Ge 0.052 3.957 30.227", "Ge 2.003 -0.010 31.596", "Ge 5.969 3.957 31.608", "Ge 5.976 -0.010 31.622", "Ge 2.014 3.955 31.677", "Ge 2.007 1.953 33.061", "Ge 5.972 5.937 33.046", "Ge 2.007 5.958 33.059", "Ge 5.973 1.977 33.046", "Ge 3.994 1.964 34.483", "Ge 0.020 5.945 34.481", "Ge 3.993 5.948 34.482", "Ge 0.019 1.967 34.481", "Ge 0.015 -0.011 35.916", "Ge 3.989 3.956 35.902", "Ge 3.998 -0.011 35.919", "Ge 0.025 3.956 35.904", "Ge 2.006 -0.010 37.337", "Ge 5.973 3.956 37.333", "Ge 5.974 -0.011 37.352", "Ge 2.007 3.957 37.335", "Ge 2.007 1.974 38.765", "Ge 5.974 5.935 38.770", "Ge 2.007 5.939 38.766", "Ge 5.974 1.977 38.770", "Ge 3.989 1.976 40.196", "Ge 0.025 5.939 40.196", "Ge 3.989 5.939 40.196", "Ge 0.024 1.976 40.196", "Ge 0.024 -0.009 41.623", "Ge 3.989 3.958 41.626", "Ge 3.990 -0.009 41.623", "Ge 0.025 3.957 41.627", "Ge 2.007 -0.008 43.052", "Ge 5.974 3.959 43.053", "Ge 5.974 -0.008 43.051", "Ge 2.007 3.958 43.056", "Ge 2.007 1.975 44.482", "Ge 5.974 5.943 44.481", "Ge 2.007 5.943 44.482", "Ge 5.974 1.975 44.481", "Ge 3.991 1.976 45.910", "Ge 0.024 5.944 45.910", "Ge 3.991 5.943 45.910", "Ge 0.024 1.975 45.910", "Ge 0.025 -0.007 47.340", "Ge 3.992 3.960 47.339", "Ge 3.991 -0.007 47.337", "Ge 0.023 3.960 47.337", "Ge 2.009 -0.007 48.768", "Ge 5.976 3.960 48.768", "Ge 5.973 -0.007 48.766", "Ge 2.006 3.960 48.765", "Ge 2.008 1.978 50.195", "Ge 5.975 5.945 50.195", "Ge 2.008 5.942 50.195", "Ge 5.975 1.975 50.195", "Ge 3.992 1.981 51.623", "Ge 0.025 5.948 51.623", "Ge 3.991 5.940 51.623", "Ge 0.025 1.973 51.623", "Ge 0.029 -0.006 53.060", "Ge 3.996 3.961 53.060", "Ge 3.988 -0.006 53.043", "Ge 0.021 3.961 53.043", "Ge 2.018 -0.006 54.488", "Ge 5.984 3.961 54.488", "Ge 5.966 -0.006 54.471", "Ge 1.999 3.961 54.471", "Ge 2.009 1.986 55.907", "Ge 5.976 5.953 55.907", "Ge 2.009 5.935 55.907", "Ge 5.976 1.969 55.907"]}, "notes_on_the_results": {"warnings": ["A form of the main sites' sort that r²SCAN puts up to 0.1 eV lower was set aside, in which an atom beside Se bonds to one beside its copy in the next cell. Where such forms were tried in a wider cell of bulk-like Si, they didn't survive."]}, "run_times": ["r²SCAN relaxation in our DFT code, 29 runs (160 to 161 atoms): 164 to 1,060 s each on 16 vCPUs (AMD EPYC, Intel Xeon).", "search of the dopant's sites with the learned potential PET-MAD (160 atoms): 461 s on 16 vCPUs (AMD EPYC).", "r²SCAN single point in our DFT code, 12 runs (2 to 160 atoms): 6 to 137 s each on 16 vCPUs (AMD EPYC).", "r²SCAN single point in our DFT code, 17 runs (160 atoms): 217 to 334 s each on 32 vCPUs (AMD EPYC).", "HSE06 single point in our DFT code, 10 runs (160 atoms): 149 to 232 s each on 32 vCPUs (AMD EPYC).", "HSE06 single point in our DFT code, 2 runs (2 to 8 atoms): 11 to 18 s each on 16 vCPUs (AMD EPYC).", "r²SCAN relaxation in our DFT code, 4 runs (320 atoms): 189 to 1,121 s each on 32 vCPUs (AMD EPYC).", "r²SCAN single point in our DFT code, 4 runs (320 atoms): 336 to 805 s each on 60 vCPUs (Intel Xeon).", "r²SCAN band edges of a bulk crystal in our DFT code, 4 runs (2 to 8 atoms): 4 to 10 s each on 16 vCPUs (AMD EPYC).", "HSE06 band edges of a bulk crystal in our DFT code, 2 runs (2 to 8 atoms): 7 to 23 s each on 16 vCPUs (AMD EPYC)."]}